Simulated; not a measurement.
{"formula": "C25H24AgN8O3P", "space_group": "P1", "property": "Bader charges", "method": {"name": "r²SCAN+rVV10, with Bader's analysis of the density", "program": "our DFT code", "known_error": "In our tests on over 100 crystals, our DFT code's and VASP's mean charges of an element differed by 0.01 e in the median, and by about 0.3 e at most, in perchlorates, where our DFT code's match a calculation with all the electrons."}, "notes": ["Sites are numbered by element in the order of the structure's list, and are given only where an element's atoms differ by 0.05 e or more.", "A Bader charge is not an oxidation state: in a salt it's usually smaller, and in an alloy it also counts how the atoms share the space.", "Our own script averages the atoms' charges, and gives any maximum of the density on a bond between two like atoms of a non-metal or metalloid to those atoms.", "The remaining notes are on the crystal's structure and ground state.", "r²SCAN+rVV10 puts Cu's and Ag's filled d levels too high, so such a compound's gap is typically 0.6 to 1.1 eV too narrow, and can close."], "values": {"mean_charges_e": {"Ag": 0.49, "C": 0.14, "P": 1.85, "O": -0.59, "N": -0.79, "H": 0.1}, "charges_of_unlike_sites_e": {"C1": -0.06, "C2": -0.03, "C3": -0.04, "C4": -0.65, "C5": -0.05, "C6": 1.08, "C7": -0.04, "C8": -0.05, "C9": 0.97, "C10": -0.06, "C11": -0.04, "C12": 1.09, "C13": 0.06, "C14": -0.04, "C15": -0.05, "C16": -0.05, "C17": -0.05, "C18": 0.73, "C19": -0.66, "C20": 1.02, "C21": 1.07, "C22": -0.04, "C23": -0.05, "C24": -0.65, "C25": -0.05, "N1": -1.28, "N2": -1.35, "N3": -0.73, "N4": -0.9, "N5": 0.86, "N6": -0.72, "N7": -0.9, "N8": -1.28, "H1": 0.12, "H2": 0.06, "H3": 0.07, "H4": 0.06, "H5": 0.05, "H6": 0.08, "H7": 0.11, "H8": 0.08, "H9": 0.06, "H10": 0.07, "H11": 0.09, "H12": 0.19, "H13": 0.09, "H14": 0.11, "H15": 0.11, "H16": 0.09, "H17": 0.08, "H18": 0.15, "H19": 0.06, "H20": 0.19, "H21": 0.09, "H22": 0.18, "H23": 0.08, "H24": 0.07}, "mean_basin_volumes_Å3": {"Ag": 22.6, "C": 11.0, "P": 11.6, "O": 16.1, "N": 13.6, "H": 6.2}}, "structure": {"cell": {"a": 8.112, "b": 8.931, "c": 10.357, "alpha": 75.56, "beta": 67.96, "gamma": 66.97}, "sites": [["Ag", "1a", -0.0044, -0.0025, -0.0022], ["C", "1a", 0.0219, 0.7879, 0.4612], ["C", "1a", 0.036, 0.1905, 0.3606], ["C", "1a", 0.0507, 0.3324, 0.3808], ["C", "1a", 0.0782, 0.8417, 0.3175], ["C", "1a", 0.1398, 0.6488, 0.5181], ["C", "1a", 0.1786, 0.634, 0.8676], ["C", "1a", 0.255, 0.755, 0.2325], ["C", "1a", 0.315, 0.5624, 0.4326], ["C", "1a", 0.3586, 0.1437, 0.9766], ["C", "1a", 0.3474, 0.0055, 0.5491], ["C", "1a", 0.3727, 0.616, 0.2898], ["C", "1a", 0.3788, 0.7528, 0.8142], ["C", "1a", 0.4369, 0.2122, 0.0425], ["C", "1a", 0.4312, 0.1058, 0.5654], ["C", "1a", 0.4337, 0.9146, 0.4358], ["C", "1a", 0.6026, 0.1138, 0.4691], ["C", "1a", 0.6038, 0.9236, 0.3385], ["C", "1a", 0.6471, 0.5532, 0.6591], ["C", "1a", 0.6902, 0.0222, 0.3558], ["C", "1a", 0.8073, 0.1316, 0.7449], ["C", "1a", 0.8446, 0.3296, 0.7954], ["C", "1a", 0.8813, 0.3457, 0.1874], ["C", "1a", 0.8919, 0.4882, 0.2098], ["C", "1a", 0.952, 0.1959, 0.2636], ["C", "1a", 0.9779, 0.4814, 0.3061], ["P", "1a", 0.923, 0.0158, 0.2355], ["O", "1a", 0.6763, 0.6232, 0.9706], ["O", "1a", 0.7288, 0.837, 0.9886], ["O", "1a", 0.7701, 0.7816, 0.7832], ["N", "1a", 0.2007, 0.7691, 0.8874], ["N", "1a", 0.2951, 0.0879, 0.9252], ["N", "1a", 0.3304, 0.5373, 0.7855], ["N", "1a", 0.4573, 0.6154, 0.7526], ["N", "1a", 0.724, 0.7479, 0.9149], ["N", "1a", 0.7149, 0.2609, 0.6752], ["N", "1a", 0.7401, 0.3864, 0.7081], ["N", "1a", 0.8899, 0.1681, 0.8207], ["H", "1a", 0.0495, 0.606, 0.9161], ["H", "1a", 0.0902, 0.0753, 0.4205], ["H", "1a", 0.0944, 0.6094, 0.6296], ["H", "1a", 0.1194, 0.3262, 0.4548], ["H", "1a", 0.2139, 0.9989, 0.6244], ["H", "1a", 0.3006, 0.7944, 0.1208], ["H", "1a", 0.3373, 0.2456, 0.1449], ["H", "1a", 0.3659, 0.1755, 0.6543], ["H", "1a", 0.4061, 0.4538, 0.4776], ["H", "1a", 0.3677, 0.8376, 0.4222], ["H", "1a", 0.4642, 0.3215, 0.9767], ["H", "1a", 0.4524, 0.8354, 0.8027], ["H", "1a", 0.5089, 0.5515, 0.2216], ["H", "1a", 0.5683, 0.1211, 0.0559], ["H", "1a", 0.6432, 0.5548, 0.5547], ["H", "1a", 0.6685, 0.1896, 0.4848], ["H", "1a", 0.6683, 0.8552, 0.2485], ["H", "1a", 0.7232, 0.631, 0.6578], ["H", "1a", 0.8167, 0.3514, 0.1106], ["H", "1a", 0.8133, 0.0083, 0.7447], ["H", "1a", 0.8329, 0.604, 0.1518], ["H", "1a", 0.877, 0.4086, 0.8391], ["H", "1a", 0.8853, 0.853, 0.5291], ["H", "1a", 0.9891, 0.5919, 0.3221]], "relaxed_in": "r²SCAN+rVV10", "starting_structure": "a measured one from the Crystallography Open Database"}, "ground_state": {"method": "r²SCAN+rVV10", "program": "our DFT code", "energy_above_hull_meV_per_atom": 346, "magnetic_order": "none"}, "notes_on_the_results": {"notes": ["The basins leave out 3% of the cell, where the density is under 0.001 electrons per bohr³.", "The remaining notes are on the crystal's structure and ground state.", "Its volume ends 5% smaller than in the measured structure from which it began. The calculation leaves out thermal and zero-point expansion."]}, "run_times": {"this_property": ["Our DFT code, r²SCAN+rVV10 single point with Bader charges (62 atoms, 80 k-points): 80 s on 16 vCPUs (AMD EPYC)."]}}